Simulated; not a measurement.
{"what": "Modifying a surface, as before an etch: added H, on bare Al(111)", "coverage": "18 H atoms in the cell, which is 21.8 per nm², or 3/2 for each (1×1) cell of the unreconstructed face", "series": "The coverage changes, through 1, 3, 4, 6, 9, 12, 18 and 24 in the cell.", "method": "Plane-wave PAW DFT in our DFT code, with a smooth cutoff centred on 570 eV, a shifted 4×4 mesh, a dipole correction, and Gaussian smearing of 0.2 eV, extrapolated to zero. Slabs and gases were relaxed in r²SCAN+rVV10. RPBE and rev-vdW-DF2 are single points on the r²SCAN+rVV10 structures and lattice, and of those only rev-vdW-DF2 has dispersion. The cell keeps the untreated lattice, so a modified layer can be strained. Energies have no zero-point, thermal or spin–orbit terms, and none is a barrier. Each slab's energy had a search for lower electronic states, spin-polarised ones included. Each gas is the lowest of a few shapes, in each functional's own lowest spin, which needn't be the measured ground state.", "starting_surface": "Al₆₀, over 82.7 Å². The slab was cut from the bulk crystal, with 5 atomic layers. The lowest 2 are held at the bulk's places.", "search": "Basin hopping with short anneals, on the learned potentials PET-MAD-XS and PET-MAD-S (1.6), which have no spin, tried 22,584 structures, with the added atoms on the surface, in its bonds and beneath it. From the lowest, 200 more were tried on another learned potential. The lowest structures with other added elements were also tried here, first on a learned potential. The surface's own atoms could move, but none was added or lost. A structure didn't count if a molecule had come off (but for a hydride that hydrogen bonds hold), if two like added atoms had bonded, if one lay among the held atoms, or if it stood over 6 Å above the starting top. DFT calculated 20 of them and relaxed 4, with PET-MAD-S choosing the optimiser's steps. DFT ranked them without spin, apart from the few that had a search for lower states. The lowest in this cell needn't be the real surface's form, nor one that it can reach.", "known_errors": "This kind's check against measurements passed for structures, and missed for energies and levels. In r²SCAN+rVV10, 25 bond lengths of adatoms on metals, Si and Ge were off by a mean 1.3% (0.03 Å), and the commonest site was right in all 30 layers, though for I on Ni(100) the lowest structure was a rebuilt one, and not the measured overlayer. It overbound H, O, Cl and I on metals by a mean 12% of the bond to the free atom (0.41 eV in 14 cases, against a mark of 8%), and by 28% in the four with a halogen. On those 14, rev-vdW-DF2 erred by 12% and RPBE by 5%. They take the lowest calculated coverage, which can be below the measured one. In r²SCAN+rVV10, eight changes of a work function, ionisation energy or electron affinity were off by a mean 38% (0.51 eV, against a mark of 25%), and 11 of 12 measured signs were right. The largest error was 87% (2.6 eV), for O on diamond, where the search found a rebuilt layer that the real surface needn't have. Against nine measured enthalpies of reactions among main-group gases, the bare electronic energies were off by a mean 2% (0.16 eV) in r²SCAN+rVV10, 8% in RPBE, 5% in rev-vdW-DF2 and 2% in HSE06. Against four of tungsten's fluorides, which also lack spin–orbit coupling, r²SCAN+rVV10 overbound by a mean 7% (0.9 eV). Removal energies haven't been checked against measurements, and aren't etch rates. They can jump by several eV between coverages, with how well the hole heals. Of about 1,600 whose remaining atoms another calculation also reached, a fifth were over 10% lower with the rest in its lowest known form. RPBE's removal energies can be far below the others'. In one test each on Si, TiN and HfO₂, relaxing the slabs in RPBE at its own volume raised them by 1, 5 and 19% (up to 0.65 eV), which closed under a fifth of that difference. A second search, twice as hard and from another seed, ended over 0.05 eV a cell above or below the first in 3 of 78 plain overlayers, and in 33 of 76 rebuilt layers. Those 33 differed by a median 3% of the mean reaction energy (0.04 eV), and four by over 10%. On the same structures and one k-point, VASP differed from our DFT code by a mean 0.7% in both 173 reaction energies (0.01 eV) and 100 removal energies (0.03 eV). Lower structures can still have been missed. A rebuilt layer's shift of levels depends on the structure that its search ended in, which all the methods share. In 76 such layers a second search moved it by a mean 22% (0.24 eV) in r²SCAN+rVV10, and by up to 2 eV, with a change of sign. It moved 78 plain overlayers' shifts by a mean 4%, and seven of those by 0.05 to 0.5 eV.", "lowest_structure_in_r²SCAN+rVV10": "Back bonds broken in the cell: 23. Added atoms that lie beneath a neighbour: 6. Atoms other than H, N, O, S and halogens that lie over 1.2 Å from the starting places that they best match: 4 Al (up to 3.8 Å; 4 lifted by over 1.5 Å, and at most 3.2).", "reaction_energies_eV (negative is downhill)": [{"reaction": "1/2 H₂(g) → H(surface)", "mean_from_the_starting_surface": {"r²SCAN+rVV10": 0.05, "RPBE": 0.19, "rev-vdW-DF2": 0.06}, "methods_on_its_sign": "they agree", "mean_from_12_to_18_in_the_cell": {"r²SCAN+rVV10": 0.01, "RPBE": 0.17, "rev-vdW-DF2": 0.03}}, {"reaction": "H(g) → H(surface)", "mean_from_the_starting_surface": {"r²SCAN+rVV10": -2.28, "RPBE": -2.1, "rev-vdW-DF2": -2.37}, "methods_on_its_sign": "they agree"}], "taking_off_an_atom": {"about": "The energy to take one atom of the surface into the gas, alone or with ligands from within 5 Å. PET-MAD-S ranked up to 12 unlike atoms that have enough within that reach, mostly with only their own and the nearest others, and DFT relaxed what the easiest of those left behind. That had no further search, so each value is an upper bound on its reaction's energy in this cell. A lone atom was taken from a modified site. Bonds and moves are net changes, since a like atom can drop into the hole. Only these products were tried.", "from_this_surface": [{"leaves_as": "AlH(g)", "its_unpaired_electrons_in_r²SCAN+rVV10": 0, "energy_eV": {"r²SCAN+rVV10": 3.39, "RPBE": 2.55, "rev-vdW-DF2": 2.81}, "methods_on_the_sign": "they agree", "bonds_cut": {"Al–Al": 8, "Al–H": 1}, "its_ligands": "It had 1 of its 1 ligand already.", "atoms_tried": 12, "largest_move_of_the_rest_Å": 0.41}, {"leaves_as": "AlH₃(g)", "its_unpaired_electrons_in_r²SCAN+rVV10": 0, "energy_eV": {"r²SCAN+rVV10": 2.13, "RPBE": 1.41, "rev-vdW-DF2": 1.87}, "methods_on_the_sign": "they agree", "bonds_cut": {"Al–Al": 1, "Al–H": 4}, "net_bonds_gained_by_the_rest": {"Al–H": 1}, "its_ligands": "It had 3 of its 3 ligands already.", "atoms_tried": 12, "largest_move_of_the_rest_Å": 0.73}], "from_the_starting_surface": [{"leaves_as": "Al(g)", "its_unpaired_electrons_in_r²SCAN+rVV10": 1, "energy_eV": {"r²SCAN+rVV10": 4.39, "RPBE": 3.73, "rev-vdW-DF2": 3.83}, "methods_on_the_sign": "they agree", "bonds_cut": {"Al–Al": 9}, "atoms_tried": 1, "largest_move_of_the_rest_Å": 0.04}]}, "the_modified_layer": {"about": "All in r²SCAN+rVV10, as means over each group. For the surface's own atoms, two numbers are the values before and after the modification. Bonds are judged by distance. A back bond joins two of the starting surface's atoms, other than H and terminal groups, and counts as broken once it's 25% longer or another atom has gone into it. ICOHP (more negative for a stronger covalent bond, and not a bond energy) and the bond order ICOBI come from our DFT code's own, still provisional projection, and compare only between bonds of the same elements. Bader's charges are left out where their basins are in doubt. Löwdin's depend on the projection, and show only trends.", "added_atoms": [{"atoms": "10 H, bonded to 2 Al", "height_over_those_Å": 0.56, "Bader_charge_e": -0.82, "Löwdin_charge_e": -0.18, "H–Al": {"length_Å": 1.76, "range_Å": [1.66, 1.98], "ICOHP_eV": -3.14, "ICOBI": 0.41}}, {"atoms": "6 H, bonded to 2 Al, with at least one of those over 0.6 Å above it", "height_over_those_Å": -0.16, "Bader_charge_e": -0.82, "Löwdin_charge_e": -0.2, "H–Al": {"length_Å": 1.746, "range_Å": [1.65, 1.85], "ICOHP_eV": -3.27, "ICOBI": 0.4}}, {"atoms": "2 H, bonded to 1 Al", "height_over_those_Å": 1.46, "Bader_charge_e": -0.72, "Löwdin_charge_e": -0.16, "H–Al": {"length_Å": 1.574, "ICOHP_eV": -5.46, "ICOBI": 0.92}}], "lowest_and_highest_added_atom_over_the_starting_top_Å": [0.37, 4.63], "mean_distance_to_the_nearest_like_added_atom_Å": {"H": 2.37}, "the_surface's_atoms": [{"atoms": "3 Al, bonded to 1 H of the added atoms", "rise_Å": -0.12, "Bader_charge_e": [0.01, 0.44], "change_of_Löwdin_charge_e": 0.08, "back_bonds_an_atom": {"before": 9.0, "kept": 8.3, "broken": 0.7}, "kept_back_bonds": {"to": "Al", "length_Å": [2.834, 2.828], "ICOHP_eV": [-1.95, -1.9], "ICOBI": [0.302, 0.296]}}, {"atoms": "2 Al, bonded to 2 H of the added atoms", "rise_Å": -0.06, "Bader_charge_e": [0.01, 0.82], "change_of_Löwdin_charge_e": 0.22, "back_bonds_an_atom": {"before": 9.0, "kept": 6.5, "broken": 2.5}, "kept_back_bonds": {"to": "Al", "length_Å": [2.838, 2.82], "ICOHP_eV": [-1.87, -1.93], "ICOBI": [0.291, 0.31]}}, {"atoms": "2 Al, bonded to 3 H of the added atoms", "rise_Å": 0.05, "Bader_charge_e": [0.01, 1.21], "change_of_Löwdin_charge_e": 0.26, "back_bonds_an_atom": {"before": 9.0, "kept": 7.5, "broken": 1.5}, "kept_back_bonds": {"to": "Al", "length_Å": [2.836, 2.953], "ICOHP_eV": [-1.92, -1.54], "ICOBI": [0.298, 0.231]}}, {"atoms": "1 lifted Al, bonded to 4 H of the added atoms", "rise_Å": 3.17, "Bader_charge_e": [0.01, 2.31], "change_of_Löwdin_charge_e": 0.71, "back_bonds_an_atom": {"before": 9.0, "kept": 3.0, "broken": 6.0}, "kept_back_bonds": {"to": "Al", "length_Å": [2.82, 3.092], "ICOHP_eV": [-2.21, -0.59], "ICOBI": [0.341, 0.125]}}, {"atoms": "1 lifted Al, bonded to 5 H of the added atoms", "rise_Å": 3.0, "Bader_charge_e": [0.01, 2.33], "change_of_Löwdin_charge_e": 0.66, "back_bonds_an_atom": {"before": 9.0, "kept": 3.0, "broken": 6.0}, "kept_back_bonds": {"to": "Al", "length_Å": [2.82, 2.976], "ICOHP_eV": [-2.22, -0.82], "ICOBI": [0.342, 0.159]}}, {"atoms": "2 lifted Al, bonded to 6 H of the added atoms", "rise_Å": 1.57, "Bader_charge_e": [0.01, 2.35], "change_of_Löwdin_charge_e": 0.6, "back_bonds_an_atom": {"before": 9.0, "kept": 3.5, "broken": 5.5}, "kept_back_bonds": {"to": "Al", "length_Å": [2.82, 3.07], "ICOHP_eV": [-2.21, -0.61], "ICOBI": [0.341, 0.132]}}], "broken_back_bonds_in_the_cell": 23}, "levels_eV": {"work_function_before_and_after": {"r²SCAN+rVV10": [4.19, 4.26], "RPBE": [4.02, 4.18], "rev-vdW-DF2": [4.24, 4.39]}, "its_change": {"r²SCAN+rVV10": 0.08, "RPBE": 0.16, "rev-vdW-DF2": 0.15}}, "other_structures": {"others_that_r²SCAN+rVV10_relaxed_to_within_0.01_to_0.2_eV_a_cell": 0}, "structure": {"about": "Relaxed in r²SCAN+rVV10, in Cartesian Å, and without its 36 deepest atoms.", "cell": [[9.77, 0.0, 0.0], [-4.885, 8.461, 0.0], [0.0, 0.0, 29.0]], "added": ["H -0.39 6.81 15.92", "H 3.83 6.90 15.77", "H 0.59 5.00 14.16", "H 5.53 5.65 14.15", "H -1.95 5.49 14.14", "H 3.22 4.86 13.97", "H 2.09 6.84 13.71", "H -0.47 7.32 13.23", "H 4.24 7.38 13.03", "H -3.11 7.49 12.74", "H 1.96 3.71 12.56", "H 6.82 3.98 12.54", "H 4.89 2.60 12.13", "H -0.04 2.65 12.06", "H 0.56 5.66 11.84", "H 5.35 5.75 11.70", "H -1.79 5.90 11.70", "H 2.98 5.77 11.66"], "others": ["Al -0.50 6.23 14.47", "Al 3.91 6.35 14.30", "Al 1.85 5.37 12.91", "Al -3.14 5.72 12.82", "Al -0.49 7.03 11.40", "Al 4.14 7.04 11.29", "Al 6.47 2.85 11.26", "Al 1.69 0.02 11.22", "Al 1.58 2.73 11.22", "Al 4.05 1.42 11.17", "Al -0.83 1.44 11.14", "Al 6.59 0.13 11.08", "Al 5.70 4.22 8.98", "Al 0.82 4.21 8.98", "Al 3.26 2.86 8.97", "Al 5.71 7.01 8.96", "Al -1.63 2.87 8.95", "Al -1.63 8.39 8.93", "Al 0.82 7.00 8.92", "Al -1.62 5.62 8.92", "Al 5.68 1.42 8.89", "Al 0.81 1.39 8.88", "Al 3.26 5.62 8.88", "Al 3.26 8.42 8.86"]}, "run_times": ["r²SCAN+rVV10 relaxation of the starting surface in our DFT code, with other functionals' single points (60 atoms): 284 s on 16 vCPUs (AMD EPYC).", "r²SCAN+rVV10 relaxations of a gas in our DFT code, with other functionals' single points, 5 runs (1 to 4 atoms): 29 to 1,196 s each on 8 vCPUs (AMD EPYC, AMD EPYC 9755).", "relaxations with the treatment undone, on the learned potential PET-MAD-S (1.6): 20 s on 32 vCPUs (Intel Xeon 6975P-C).", "r²SCAN+rVV10 relaxations of the surfaces that products leave behind, in our DFT code, with other functionals' single points, 3 runs (59 to 76 atoms): 225 to 1,439 s each on 32 vCPUs (AMD EPYC 9755, Intel Xeon).", "basin hopping on the learned potentials PET-MAD-XS and PET-MAD-S (1.6), 2 runs (78 atoms): 1,726 to 1,862 s each on 16 vCPUs (AMD EPYC, Intel Xeon).", "random changes to structures, with no calculation: 6 s on 4 vCPUs (AMD EPYC).", "relaxations with a learned potential, and not DFT, 2 runs (78 atoms): 1 to 32 s each on one shared H100.", "r²SCAN+rVV10 relaxations of a coverage's candidates in our DFT code, with other functionals' single points (78 atoms): 1,548 s on 32 vCPUs (AMD EPYC 9755)."]}